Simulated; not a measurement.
{"formula": "CaMnSiO4", "space_group": "Pnma", "property": "band gap", "method": {"name": "HSE06, without phonons or spin–orbit coupling", "program": "dft", "known_error": "We have no test on such salts of divalent manganese, and in our tests on ten ionic halides without moments, to which it gave 4 to 6 eV, HSE06 was 1.1 to 2.6 eV narrower than the measured band gap."}, "notes": ["Excitations within a partly filled d shell can absorb light far below this gap.", "Coordinates of k are in the reciprocal axes of the conventional cell.", "The remaining notes are on the crystal's structure and ground state.", "r²SCAN+U can choose the wrong magnetic order, or give one to a crystal that really has none."], "caution": "The crystal's structure or ground state is in some doubt; see the notes after the results.", "structure": {"cell": {"a": 11.163, "b": 6.514, "c": 4.927}, "sites": [["Ca", "4c", 0.2222, 0.25, 0.4815], ["Mn", "4a", 0, 0, 0], ["Si", "4c", 0.4125, 0.25, 0.9173], ["O", "4c", 0.0466, 0.25, 0.7274], ["O", "4c", 0.4159, 0.25, 0.2467], ["O", "8d", 0.1538, 0.5492, 0.2836]], "relaxed_in": "r²SCAN+U (U = 1.7 eV on Mn)", "starting_structure": "a calculated one from the Materials Project"}, "values": {"band_gap_eV": 4.22, "gap_type": "indirect, but nearly direct", "valence_top_at": "zone-boundary point k = (0, 0.5, 0.5)", "conduction_bottom_at": "Γ", "least_direct_gap_eV": 4.25, "least_direct_gap_at": "Γ", "sizes_of_the_largest_moments_within_atomic_spheres_μB": {"Mn": 4.27}}, "ground_state": {"method": "r²SCAN+U", "program": "dft", "energy_above_hull_meV_per_atom": 0, "band_gap_eV": 3.25, "magnetic_order": "antiferromagnetic"}, "notes_on_the_results": {"notes": ["The remaining notes are on the crystal's structure and ground state.", "In rougher runs, whose k-points may differ, another magnetic order has nearly the lowest one's energy, and a gap in r²SCAN+U that is about 0.3 eV narrower."]}, "run_times": {"this_property": ["HSE06 single point with band energies (28 atoms, 18 k-points, bands at 6 k-points, spin-polarised): 2.3 min on 16 vCPUs (AMD EPYC)."]}}